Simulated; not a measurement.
{"formula": "InSbTe3", "space_group": "Pnma", "property": "one free layer's structure and bands, and the energy to peel it off the crystal", "method": {"name": "r²SCAN+rVV10, with HSE06 for the gap that is marked so", "program": "dft", "known_error": "In our tests its exfoliation energies lay within the wide scatter of measurements for three crystals and 35% under the one measurement for a fourth, the gaps of 11 monolayers were on average a fifth narrower than tunnelling spectra give on a substrate (which itself narrows them), and the ionisation energies of three dichalcogenides were within 0.15 eV of the usual values on a substrate, so that with the narrow gaps their affinities came out 0.4 to 0.6 eV too large, while wide-gap BN's ionisation energy was 1.5 eV too small. Those tests were all without HSE06."}, "notes": ["X lies along the layer's a, and Y along its b.", "The layer's other figures leave out spin–orbit coupling.", "The layer was relaxed with about 14 Å of vacuum between its images, keeping its symmetry, and wasn't tested for distortions or unstable vibrations. Its cell is converged to about 0.3% by its stress, with any steps made between relaxations in fixed cells.", "The space group and the ground state are the bulk crystal's, as are the sizes of the errors in the later notes, though their warnings about the method hold for the layer too.", "The remaining notes are on the crystal's structure and ground state.", "Without spin–orbit coupling, a narrow gap in r²SCAN+rVV10 of a compound of Sb, Te, Hg or Tl can be too wide as well as too narrow."], "caution": "Some of these results are doubtful; see the notes after them.", "structure": {"free_layer": {"layer_group_in_its_standard_setting": "p2_1/m11", "cell": {"a": 4.397, "b": 10.756, "gamma": 90.0}, "columns": ["element", "x", "y", "height_Å"], "atoms": [["In", 0.25, 0.9007, -1.124], ["In", 0.75, 0.0993, 1.124], ["Sb", 0.75, 0.5293, -1.794], ["Sb", 0.25, 0.4707, 1.794], ["Te", 0.25, 0.7029, -2.87], ["Te", 0.75, 0.0636, -1.701], ["Te", 0.25, 0.3495, -0.63], ["Te", 0.75, 0.6505, 0.63], ["Te", 0.25, 0.9364, 1.701], ["Te", 0.75, 0.2971, 2.87]], "relaxed_in": "r²SCAN+rVV10"}, "bulk_crystal": {"cell": {"a": 10.872, "b": 4.399, "c": 14.585}, "sites": [["In", "4c", 0.1014, 0.25, 0.0734], ["Sb", "4c", 0.0293, 0.25, 0.6233], ["Te", "4c", 0.0568, 0.25, 0.8817], ["Te", "4c", 0.1469, 0.25, 0.4532], ["Te", "4c", 0.2929, 0.25, 0.1949]], "relaxed_in": "r²SCAN+rVV10", "starting_structure": "a guess, made by putting other elements into another crystal's structure, and relaxing or resizing it with learned potentials"}}, "values": {"exfoliation_energy_meV_per_Å2": 19.3, "exfoliation_energy_meV_per_atom": 92, "layer_band_gap_eV": 0.84, "layer_gap_is_direct": false, "layer_least_direct_gap_eV": 1.08, "layer_valence_top_at": "a point 0.3 of the way from Γ to X", "layer_conduction_bottom_at": "Γ", "layer_band_gap_hse06_eV": 1.21, "layer_band_gap_with_spin_orbit_eV": 0.78, "layer_ionisation_energy_eV": 5.06, "layer_electron_affinity_eV": 4.22, "layer_magnetic_order": "none", "layer_thickness_between_outermost_nuclei_Å": 5.74, "layer_strain_when_freed_percent": {"least": -1.1, "greatest": 0.0}, "layer_spacing_in_the_crystal_Å": 7.29, "shortest_contact_between_layers_Å": 3.78}, "ground_state": {"method": "r²SCAN+rVV10", "program": "dft", "energy_above_hull_meV_per_atom": 36, "magnetic_order": "none"}, "notes_on_the_results": {"notes": ["Where the edges lie is less sure than the gap, since other valleys may come close.", "In HSE06, by the DFT code, at the same positions and without spin–orbit coupling, the layer's gap is 1.21 eV, indirect by 0.25 eV. The crystal's gap in HSE06 is 0.90 eV.", "In the DFT code's r²SCAN+rVV10, the layer's gap is 0.78 eV with spin–orbit coupling and 0.84 eV without.", "The shortest contact between the crystal's layers is Sb–Te, which may be partly a chemical bond, unlike those in the van der Waals crystals of our tests."]}, "run_times": {"this_property": ["r²SCAN+rVV10 single point, 7 runs (20 atoms, 63 k-points): 12 to 38 s each on 16 vCPUs, summing to 2.3 min.", "r²SCAN+rVV10 single point, 3 runs (10 atoms, cell with vacuum): from 16 s (21 k-points) to 35 s (16 k-points) on 4 vCPUs (Intel Xeon), summing to 78 s.", "r²SCAN+rVV10 relaxation in a fixed cell, 4 runs (10 atoms, 21 k-points, cell with vacuum): from 8 s (5 steps) to 20 s (7 steps) on 16 vCPUs, summing to 51 s.", "r²SCAN+rVV10 single point with band energies, 4 runs (10 atoms, 21 k-points, cell with vacuum): from 11 s to 23 s (both of those: bands at 54 k-points) on 16 vCPUs, summing to 69 s.", "HSE06 single point with band energies, 2 runs: 14 s (10 atoms, 6 k-points, bands at 3 k-points, cell with vacuum) and 54 s (20 atoms, 12 k-points, bands at 2 k-points) on 32 vCPUs (AMD EPYC).", "r²SCAN+rVV10+SOC single point with band energies (10 atoms, 16 k-points, bands at 13 k-points, cell with vacuum): 41 s on 16 vCPUs (Intel Xeon).", "Together these used 2.0 vCPU-hours."]}}